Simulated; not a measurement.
{"formula": "YbAlO3", "space_group": "Pnma", "property": "magnetic ground state among collinear orders", "method": {"name": "r²SCAN", "program": "dft", "known_error": "On compounds of Ce, Yb and the actinides in our tests, it told rightly whether a magnet has a net moment or is an antiferromagnet in 29 of 41, and gave moments to 30 of 43 that have no magnetic order."}, "notes": ["The moments are spins alone, and a site's is that within a sphere whose radius is about 0.4 of its atom's shortest bond.", "The values with spin–orbit coupling rest on a further run, with no atom moved and the spins started along c. All the others leave it out.", "r²SCAN binds trivalent Yb too weakly, by about 0.6 eV for each Yb atom beyond its usual error, and divalent YbCl₂ by 0.4, in our tests against measurement. It also puts Yb's filled 4f levels too high, which narrows the gap of a compound of divalent Yb or closes it.", "Beside the open 4f shell of trivalent Ce, Eu or Yb, the gap in r²SCAN usually opens at the 4f levels, and was 4 to 8 times too narrow in our tests on five oxides.", "With spin–orbit coupling a gap in r²SCAN is usually too narrow, so it needn't be nearer the real one than the gap without."], "caution": "Some of these results are doubtful; see the notes after them.", "values": {"magnetic_order": "ferromagnetic", "kind_of_order_is_decided_in_this_method": false, "net_moment_μB_per_formula_unit": 1.0, "magnetisation_T": 0.23, "site_moments_μB": {"Yb": 0.93}, "with_spin_orbit": {"sizes_of_spin_moments_μB": {"Yb": 0.86}, "net_spin_moment_μB_per_formula_unit": 0.92}, "without_it_on_the_same_k_points": {"sizes_of_spin_moments_μB": {"Yb": 0.93}, "net_spin_moment_μB_per_formula_unit": 1.0}, "list_of_orders": [{"order": "parallel spins", "energy_meV_per_magnetic_atom": 0}, {"order": "spins opposed in none of the Yb–Yb pairs at 3.62 Å, half at 3.71 Å, none at 3.76 Å and half at 4.91 Å", "energy_meV_per_magnetic_atom": 0.3}, {"order": "spins opposed in none of the Yb–Yb pairs at 3.62 Å, half at 3.71 Å, all at 3.76 Å and half at 4.91 Å", "energy_meV_per_magnetic_atom": 0.5}, {"order": "spins opposed in half of the Yb–Yb pairs at 3.62 Å, half at 3.71 Å, half at 3.76 Å and half at 4.91 Å", "energy_meV_per_magnetic_atom": 0.5}, {"order": "spins opposed in none of the Yb–Yb pairs at 3.62 Å, all at 3.71 Å, none at 3.76 Å and all at 4.91 Å", "energy_meV_per_magnetic_atom": 1.3}]}, "measured": ["The measured magnetic order is antiferromagnetic, at low temperature (quoted by Nikitin et al., arXiv:1808.01269, 2018).", "A real order can be non-collinear, or repeat over a longer distance than any of the few arrangements that are calculated.", "Measured: saturation moment per atom 0.76 μB (2 K, angle-dependent magnetisation at 5 T)."], "structure": {"cell": {"a": 5.31, "b": 7.311, "c": 5.131}, "sites": [["Yb", "4c", 0.0567, 0.25, 0.4901], ["Al", "4a", 0, 0, 0], ["O", "4c", 0.474, 0.25, 0.5894], ["O", "8d", 0.1991, 0.5457, 0.6988]], "relaxed_in": "r²SCAN", "starting_structure": "a calculated one from the Materials Project"}, "ground_state": {"method": "r²SCAN", "program": "dft", "energy_above_hull_meV_per_atom": 23}, "notes_on_the_results": {"notes": ["By their coarse meshes of k-points, the list's energies can be several meV off.", "Learned potentials relaxed some other structures of this formula and put them higher, and DFT didn't calculate them, so one may still be lower.", "The magnetic order is undecided, since the lowest states are too close to rank with confidence. One of them has opposed spins and no net moment, and the values are for another. The pairs that O bridges at over 140° are Yb–O–Yb at 4.91 Å (158°).", "This is the lowest state found from 14 collinear starts. The list's distances and energies, per Yb, are from rougher runs with fewer k-points, on the structure relaxed from parallel spins. With the full k-points, and relaxed only where that promised a gain, the best other state lies 0.6 meV per Yb higher. The gap depends on the order: in r²SCAN and on the same k-points, another state, with opposed spins and no net moment, has a gap that is 0.05 eV wider. In the rougher runs, an opposed order at +1.3 meV per Yb has a gap in r²SCAN that is 0.16 eV wider than parallel spins'. The list leaves out further states, from +0.6 up."]}}